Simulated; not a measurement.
{"formula": "LiScPdAl", "space_group": "F-43m", "property": "orbital make-up of the electronic states", "method": {"name": "r²SCAN, with Löwdin's projections of the states", "program": "our DFT code", "known_error": "In our tests on 61 crystals, our DFT code and VASP agreed within 0.05 eV on a centre and 1 point on a share nine times in ten, but another choice of orbitals often changes a share by 10 to 60% of itself, and typically moves a centre by 0.1 eV, or by 0.3 for an early metal's d and 0.7 for a metal's p."}, "notes": ["Our DFT code projects the states on free atoms' orbitals, made orthogonal by Löwdin's method, and our own script averages over energy, so counts and shares are approximate.", "A shell's centre is the mean energy of the middle 80% of its filled states, over all its element's atoms, and its marks are the means around their 10% and 90% points. Its count includes its share of the bonds, so a formally empty shell has one too.", "Energies are from the Fermi level, and states are counted down to −12 eV, or −17 for Sc 3d and Al 3p. A shell may have gaps between its marks, so its centre is a mean and needn't be a level. Weight in a distant band can pull a mark far out, and the centre too.", "Densities of states are of both spins, and are converged to about 5%, except beside narrow peaks and in dips. Those at the Fermi level are averaged over about 0.1 eV, so beside a steep edge they take in its tail.", "The rest of the states lies in shells that aren't named, such as most elements' outer s, or in no orbital, as between the atoms. Most metals' empty p shells aren't projected on, so their neighbours' counts and shares take in part of that weight.", "The d shell of Sc is wide enough to take in part of the neighbours' states, so its weight in the filled states and at the Fermi level can be too high."], "structure": {"cell": {"a": 6.347}, "sites": [["Li", "4a", 0, 0, 0], ["Sc", "4c", 0.25, 0.25, 0.25], ["Pd", "4b", 0.5, 0.5, 0.5], ["Al", "4d", 0.75, 0.75, 0.75]], "relaxed_in": "r²SCAN", "starting_structure": "a calculated one from the Open Quantum Materials Database"}, "values": {"filled_shells": {"Sc 3d": {"electrons_per_atom": 1.8, "centre_eV": -1.76, "lower_mark_eV": -4.6, "upper_mark_eV": -0.1}, "Pd 4d": {"electrons_per_atom": 9.3, "centre_eV": -3.55, "lower_mark_eV": -4.3, "upper_mark_eV": -2.6}, "Al 3p": {"electrons_per_atom": 2.8, "centre_eV": -1.96, "lower_mark_eV": -4.2, "upper_mark_eV": -0.2}}, "states_at_the_fermi_level_per_eV_per_atom": 0.74, "mean_states_per_eV_per_atom_in_ranges_from_the_fermi_level": {"−1.5 to 0 eV": 0.54, "−0.3 to 0 eV": 0.79, "0 to 0.3 eV": 0.62, "0 to 1.5 eV": 0.23}, "shares_at_the_fermi_level_percent": {"Sc 3d": 49, "Al 3p": 33, "Pd 4d": 9, "the rest": 10}, "states_at_the_fermi_level_per_eV_per_atom_of_its_element": {"Sc 3d": 1.45, "Pd 4d": 0.26, "Al 3p": 0.97}}, "ground_state": {"method": "r²SCAN", "program": "our DFT code", "energy_above_hull_meV_per_atom": 0, "magnetic_order": "none"}, "notes_on_the_results": {"notes": ["Within 1.5 eV of the Fermi level the density of states, per eV and atom and averaged over about 0.1 eV, is highest (0.84) at −0.35 eV. It stays above half of that from −0.72 to +0.33 eV. Unaveraged, it is under 0.002, as in a gap or a very light band, from about +0.58 to +1.08 eV."]}, "run_times": {"this_property": ["Our DFT code, r²SCAN single point with density of states (4 atoms, 10×10×10 k-mesh, 18×18×18 k-mesh for the density of states): 17 s on 4 vCPUs (Intel Xeon)."]}}